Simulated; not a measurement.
{"material": "amorphous Al₅₈Si₄₂ oxynitride with 18% N", "nominal_atomic_percent": {"Al": 22.58, "N": 10.99, "O": 50.08, "Si": 16.35}, "how_its_cells_were_made": "The learned potential PET-MAD-S 1.6 cooled 6 melts of about 101 atoms (starting temperature 3500 to 4200 K) at 78 to 92 K/ps, with its pressure corrected to DFT's, to 45% of their starting temperature, and then to 300 K in a few ps. VASP, in r²SCAN+rVV10 without spin, then relaxed each glass's atoms and volume at 0 K. Springs kept the hot anions from pairing. So fast a quench leaves more disorder than a real glass has, and the composition may really crystallise or unmix.", "cell": "Number 4 of 6. One cell's values scatter about the glass's.", "atoms_in_the_cell": {"Al": 23, "N": 11, "O": 52, "Si": 17}, "structure": {"method": "A learned potential's quench, last relaxed in r²SCAN+rVV10 by our DFT code.", "cubic_cell_side_angstrom": 10.565, "positions_angstrom": {"Al": [[4.35, 2.81, 7.44], [3.02, 9.57, 3.76], [9.7, 0.91, 6.67], [9.14, 10.55, 9.09], [8.58, 7.07, 2.79], [9.28, 7.68, 8.64], [2.3, 6.69, 4.33], [3.76, 1.77, 3.27], [8.18, 9.66, 4.06], [1.23, 9.37, 8.18], [1.67, 6.84, 9.62], [2.68, 9.55, 0.74], [9.61, 3.62, 2.15], [0.09, 9.46, 1.91], [1.17, 2.85, 8.22], [3.34, 1.86, 0.12], [8.15, 2.6, 10.11], [8.13, 6.66, 5.58], [7.36, 5.22, 0.6], [10.37, 8.3, 5.69], [3.44, 5.45, 7.38], [1.55, 2.71, 5.47], [3.24, 8.61, 6.53]], "N": [[9.76, 10.17, 5.37], [10.02, 5.43, 2.79], [5.62, 1.58, 6.6], [4.98, 9.32, 6.41], [6.59, 4.27, 1.96], [8.36, 9.03, 9.51], [2.19, 6.49, 2.51], [0.93, 10.35, 0.6], [9.03, 5.03, 5.46], [8.87, 4.12, 0.41], [2.72, 7.81, 0.16]], "O": [[0.91, 4.1, 4.67], [4.71, 4.29, 6.44], [0.59, 6.75, 4.9], [2.87, 1.77, 1.8], [6.02, 8.84, 0.37], [3.55, 9.45, 2.2], [7.58, 6.84, 1.24], [7.28, 2.77, 8.58], [8.95, 7.93, 4.41], [5.4, 1.99, 2.8], [0.0, 10.56, 8.08], [8.2, 0.6, 7.68], [6.15, 5.19, 9.96], [6.83, 10.47, 4.78], [0.32, 2.19, 6.78], [6.25, 7.8, 8.48], [9.54, 1.41, 10.07], [0.05, 3.97, 8.89], [0.47, 8.04, 9.04], [9.22, 7.59, 6.86], [6.74, 3.84, 4.69], [3.01, 9.73, 8.17], [10.2, 7.76, 1.87], [2.54, 3.02, 7.05], [3.29, 3.0, 4.53], [8.98, 2.95, 3.63], [5.8, 10.28, 8.91], [8.31, 2.34, 6.1], [4.1, 7.13, 7.21], [0.17, 2.44, 1.55], [1.18, 1.35, 4.39], [4.77, 5.12, 3.79], [3.12, 8.16, 4.77], [7.33, 8.69, 2.72], [1.64, 2.06, 9.85], [2.04, 5.86, 8.29], [6.53, 6.96, 6.07], [4.01, 0.36, 4.52], [2.91, 5.51, 5.49], [9.52, 10.44, 2.9], [7.31, 6.18, 3.73], [4.0, 1.66, 8.77], [0.59, 5.8, 0.26], [4.97, 7.16, 1.98], [4.09, 4.24, 8.71], [1.41, 8.73, 6.55], [4.76, 3.04, 0.36], [3.69, 5.39, 0.52], [9.01, 6.11, 9.3], [1.17, 9.56, 3.47], [7.1, 1.9, 0.71], [3.72, 0.09, 10.46]], "Si": [[5.6, 7.84, 7.0], [5.44, 0.16, 5.57], [0.15, 0.17, 4.11], [6.68, 9.0, 9.47], [10.42, 5.26, 4.54], [9.93, 4.95, 9.91], [6.36, 4.89, 3.5], [6.02, 2.73, 1.56], [8.31, 3.55, 4.97], [4.23, 0.06, 8.91], [4.72, 4.56, 10.16], [4.0, 4.4, 4.99], [0.49, 1.42, 0.38], [3.47, 6.82, 1.33], [6.36, 7.95, 1.64], [0.6, 6.35, 1.88], [7.17, 1.85, 7.26]]}}, "density": {"method": "The volume that VASP's r²SCAN+rVV10 gave after the learned potential's quench.", "known_error": "It was 4% from the measured density (root mean square) in 45 oxide glasses and dense films.", "g_per_cm3": 2.93}, "thermal_conductivity": {"method": "Calculated by the harmonic theory of Allen and Feldman, in r²SCAN+rVV10 without spin, by our plane-wave PAW DFT code. That relaxed the cell's atoms again at its volume, to 0.003 eV/Å, and found its force constants by perturbation theory, at 500 eV and Γ. They were interpolated to 4×4×4 wavevectors, with the long-ranged forces of the Born charges. A mode's diffusivity sums its couplings to the others by the heat flux, and we gave that sum's delta function a Gaussian's standard deviation of 1.5 meV, which is four spacings of the lower half of the modes. The modes have Bose–Einstein statistics, and the structure is frozen at every temperature. Anharmonicity, the long free paths of sound waves, any electrons' heat and a film's interfaces are left out.", "known_error": "It usually reads low, and it failed its check on films. For about 55 bulk oxide glasses at room temperature, it gave a median 0.8 of the measured value, and 0.65 to 1.1 for eight in ten. About a quarter of those were measured as diffusivities, which we multiplied by our own heat capacities. For 19 oxide and nitride films the median was 0.8 too, but that range was 0.5 to 1.6, and it predicted the changes between one laboratory's films no better than assuming none. In–Zn and In–Ga–Zn oxides read 0.45 to 0.75, and no oxide of Hf or Zr could be checked. Other temperatures are nearly unchecked, and the cold values can be much lower still, as Si₃N₄'s was at 100 K.", "cautions": ["Some of these results are doubtful; see the notes after them."], "at_300_k_w_per_m_k": 1.24, "along_x_y_and_z_at_300_k_w_per_m_k": [1.29, 1.17, 1.26], "by_temperature_w_per_m_k": {"100 K": 0.504, "150 K": 0.777, "200 K": 0.981, "250 K": 1.13, "300 K": 1.24, "400 K": 1.39, "500 K": 1.48, "600 K": 1.53}, "notes_on_the_results": {"cautions": ["In this cell, halving or doubling the Gaussian changes the value at 100 K by 11%."]}}, "dielectric_response": {"method": "Perturbation theory in r²SCAN+rVV10 by our DFT code, on a shifted 2×2×2 mesh, with the ions' part from the harmonic modes at Γ. One soft mode can dominate that part in a cell.", "known_error": "These weren't themselves checked against measurements. In 356 oxide cells both constants were a median 2% above those of a method in VASP, whose static constant erred by about 25% against measured oxides. That one was 1.6 to 1.8 times too high for five of nine films with much La or Zr, and only 0.4 to 0.6 of the four highest measured constants, those of Nb₂O₅, SrTa₂O₆, LaLuO₃ and a bismuth borate.", "electronic_dielectric_constant": 2.87, "static_dielectric_constant": 6.94, "mean_born_charges_e": {"Al": 2.78, "N": -2.1, "O": -1.82, "Si": 3.18}}, "run_times": ["r²SCAN+rVV10 relaxation, perturbation theory with a field and Allen–Feldman sums in our DFT code (103 atoms): 469 s on 16 vCPUs (AMD EPYC)."]}